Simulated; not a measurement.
{"formula": "VIr", "space_group": "Cmmm", "property": "relaxed structure and ground state", "method": {"name": "LAK", "program": "VASP 6.6.1", "in_general": "The crystal is relaxed with density functional theory in VASP, a plane-wave PAW code, using LAK, a meta-GGA functional, with spin. DFT starts from a learned potential's guess (PET-MAD or PET-OMat) where that lies near the starting structure, and from the starting structure too where the guess goes far. A few collinear magnetic orders are tried wherever a moment survives, and the relaxation keeps the starting symmetry unless such an order lowers it. All this is at 0 K, for perfectly ordered crystals, without zero-point energy, spin–orbit coupling, a Hubbard U or long-range dispersion forces. VASP gives the energies, forces and stresses, and our own optimiser moves the atoms and the cell, with the stress corrected for the finite cutoff."}, "structure": {"cell": {"a": 5.799, "b": 6.808, "c": 2.842}, "sites": [["V", "4g", 0.2059, 0, 0], ["Ir", "4j", 0, 0.2826, 0.5]], "relaxed_in": "LAK", "starting_structure": "a measured one from the Crystallography Open Database", "before_relaxation": {"space_group": "Cmmm", "cell": {"a": 5.791, "b": 6.756, "c": 2.796}, "sites": [["V", "4g", 0.22, 0, 0], ["Ir", "4j", 0, 0.28, 0.5]]}}, "values": {"volume_Å3_per_atom": 14.02, "density_g_per_cm3": 14.4, "formation_energy_eV_per_atom": -0.638, "band_gap_eV": 0.0, "magnetic_order": "antiferromagnetic", "net_spin_moment_μB_per_formula_unit": 0.0, "largest_atomic_spin_moment_μB": 0.62}, "measured": ["Measured at an unlisted temperature: a = 5.791 Å, b = 6.756 Å and c = 2.796 Å (Giessen and Grant, Acta Crystallographica 18, 1080, 1965; COD 2310206). The relaxed volume is 2.6% larger. In the measured cell, the relaxed fractional coordinates put every atom within 0.09 Å of its measured place."], "notes_on_the_results": {"notes": ["Relaxed VIr: space group Cmmm, 4 atoms in the primitive cell, 14.02 Å³ per atom, 14.40 g/cm³", "Neighbours: V has 3 V (1 at 2.39 and 2 at 2.84 Å) and 8 Ir at 2.67 Å. Ir has 8 V at 2.67 Å and 5 Ir (2 at 2.84, 2 at 2.93 and 1 at 2.96 Å).", "Formation energy: −0.638 eV per atom, from bcc V (space group Im-3m, antiferromagnetic in LAK, unlike the real metal) and fcc Ir (space group Fm-3m).", "Magnetism: antiferromagnetic, with no net moment. Spins are opposed in all of the V–V pairs at 2.39 Å and in none at 2.84 Å. The spins form (110) layers 1.8 to 2.6 Å apart, two up and two down. The moments within atomic spheres, whose radii are about 0.4 of each atom's shortest bond and so grow with it, are V ±0.62 μB.", "This is the lowest state found from 15 collinear starts. On the structure relaxed from parallel spins, rougher runs with fewer k-points give the states these energies in meV per V, by the share of V–V pairs that are opposed: this order (all at 2.35 Å, none at 2.84 Å, 1/3 at 3.44 Å and 2/5 at 4.46 Å), −14.3; all at 2.35 Å, none at 2.84 Å, 1/3 at 3.44 Å and 3/5 at 4.46 Å, −13.8; all at 2.35 Å, none at 2.84 Å, 2/3 at 3.44 Å and 3/5 at 4.46 Å (0.5 μB on V), −12.4; all at 2.35 Å, none at 2.84 Å, all at 3.44 Å and 3/5 at 4.46 Å, −10.5; no moments, 0. With each relaxed and with the full k-points, this state lies 16.4 meV per V below the state without moments. The list leaves out further states, from −7.4 up.", "Band gap (LAK): none, so it is a metal. Its electrons could fill whole bands, but these overlap the next by at least 1.54 eV. The density of states at the Fermi level, averaged over about 0.1 eV, is 0.24 per eV per atom."]}, "run_times": {"this_calculation": ["VASP, LAK single point, 13 runs (light settings): from 48 s (4 atoms, 432 k-points) to 2.5 h (8 atoms, 6×6×6 k-mesh, spin-polarised) on 4 vCPUs (Intel Xeon), summing to 6.0 h.", "VASP, LAK single point, 6 runs (spin-polarised): from 4.6 min to 68 min (both of those: 8 atoms, 216 k-points, light settings) on 16 vCPUs (AMD EPYC), summing to 2.4 h.", "The learned potential PET-OMat, finite-difference Hessian to precondition DFT's relaxation, 7 runs: from 8 s to 13 s (both of those: 4 atoms) on 4 vCPUs (AMD EPYC), summing to 74 s.", "VASP, LAK relaxation, 2 runs (4 atoms, 350 k-points): 3.8 min (5 steps) and 4.7 min (4 steps) on 4 vCPUs (Intel Xeon).", "VASP, LAK relaxation, 4 runs: from 4.3 min (4 atoms, 350 k-points, spin-polarised, 4 steps) to 27 min (8 atoms, 192 k-points, spin-polarised, 5 steps) on 16 vCPUs, summing to 52 min.", "VASP, LAK relaxation (8 atoms, 1,008 k-points, spin-polarised, 3 steps): 76 min on 32 vCPUs (AMD EPYC).", "VASP, LAK single point with band energies (8 atoms, 1,008 k-points, bands at 305 k-points, spin-polarised): 30 min on 32 vCPUs (AMD EPYC).", "Together these used 134 vCPU-hours."]}}